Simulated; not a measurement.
{"formula": "Ba2AuP", "space_group": "Fm-3m", "property": "phonon spectrum", "method": {"name": "harmonic phonons by finite displacements in r²SCAN+rVV10", "program": "The DFT code for the forces and phonopy 4.13 for the interpolation, with our own scripts for the force constants and sums", "known_error": "In our tests of r²SCAN on insulators without moments, the highest optical frequency at Γ, without any longitudinal shift, was typically 1.3% from the measured one (91 crystals) and the entropy at 298 K 1.2% (62), with nine in ten within about 6 and 4%, but one soft polar mode was 30% too low."}, "notes": ["The force constants are from frozen waves at 8 distinct wavevectors, on a superlattice that is at least 22 Å across.", "The LO–TO splitting is from Born charges and ε∞ found by perturbation theory with r²SCAN.", "The optical frequencies at Γ are without the shift of the longitudinal modes.", "The sums over the modes are given whether or not the crystal survives to each temperature, and leave out anharmonicity and thermal expansion.", "An instability between the calculated wavevectors could be missed, as could a weak one to a uniform strain.", "The Debye temperature is that of a Debye spectrum with the same mean frequency, and can lie far from the usual one, which rests on the sound waves.", "The dispersion's lines are in the reciprocal axes of the conventional cell, and run from Γ up to the wave that doubles the primitive cell. A point with * is interpolated, which is least sure for the lowest branches, and can make a real mode imaginary. At ζ = 0 the longitudinal modes have their shift for that direction.", "The values leave out spin–orbit coupling."], "caution": "The crystal's structure or ground state is in some doubt; see the notes after the results.", "structure": {"cell": {"a": 7.822}, "sites": [["Ba", "8c", 0.25, 0.25, 0.25], ["Au", "4a", 0, 0, 0], ["P", "4b", 0.5, 0.5, 0.5]], "relaxed_in": "r²SCAN+rVV10", "starting_structure": "a calculated one from the Alexandria database"}, "values": {"has_imaginary_modes": false, "highest_frequency_cm-1": 214, "optical_frequencies_at_gamma_cm-1": [67, 67, 67, 91, 91, 91, 148, 148, 148], "highest_longitudinal_frequency_at_gamma_cm-1": 213, "frequencies_at_zone_boundary_cm-1": {"L": [38, 38, 50, 73, 73, 83, 83, 85, 87, 165, 165, 200], "X": [39, 39, 47, 53, 56, 56, 86, 86, 123, 151, 151, 176]}, "dispersion_cm-1": {"(ζ, 0, 0)": {"ζ = 0": [0, 0, 0, 67, 67, 67, 91, 91, 91, 148, 148, 213], "ζ = 1/4*": [18, 18, 34, 64, 64, 73, 86, 91, 91, 150, 150, 214], "ζ = 1/2": [32, 32, 49, 58, 58, 73, 89, 89, 91, 151, 151, 207], "ζ = 3/4*": [39, 39, 52, 56, 56, 56, 87, 87, 112, 151, 151, 189], "ζ = 1": [39, 39, 47, 53, 56, 56, 86, 86, 123, 151, 151, 176]}, "(ζ, ζ, 0)": {"ζ = 0": [0, 0, 0, 67, 67, 67, 91, 91, 91, 148, 148, 213], "ζ = 1/4*": [23, 27, 42, 62, 68, 72, 87, 87, 94, 151, 157, 211], "ζ = 1/2": [36, 36, 47, 58, 76, 76, 81, 89, 101, 156, 164, 193], "ζ = 3/4*": [39, 44, 46, 53, 62, 65, 87, 94, 114, 158, 165, 171], "ζ = 1": [39, 39, 47, 53, 56, 56, 86, 86, 123, 151, 151, 176]}, "(ζ, ζ, ζ)": {"ζ = 0": [0, 0, 0, 67, 67, 67, 91, 91, 91, 148, 148, 213], "ζ = 1/8*": [18, 18, 28, 65, 67, 67, 90, 90, 91, 151, 151, 212], "ζ = 1/4": [30, 30, 45, 67, 69, 69, 87, 87, 91, 158, 158, 208], "ζ = 3/8*": [36, 36, 49, 72, 72, 79, 84, 84, 89, 163, 163, 203], "ζ = 1/2": [38, 38, 50, 73, 73, 83, 83, 85, 87, 165, 165, 200]}}, "density_of_states": {"bin_width_cm-1": 20, "percent_of_modes": [0, 13, 19, 17, 20, 5, 0, 9, 10, 4, 2]}, "mean_frequency_cm-1": 92, "mean_frequency_by_element_cm-1": {"Ba": 77, "Au": 49, "P": 164}, "debye_temperature_of_the_mean_frequency_K": 176, "widest_gap_cm-1": 25, "branch_groups": [{"branches": 9, "range_cm-1": [0, 123], "kinetic_energy_percent": {"Ba": 65, "Au": 33}}, {"branches": 3, "range_cm-1": [148, 214], "kinetic_energy_percent": {"P": 94}}], "zero_point_energy_meV_per_atom": 17.1, "vibrational_free_energy_meV_per_atom": {"50 K": 15, "100 K": 6, "200 K": -28, "298 K": -73, "600 K": -257, "1000 K": -560}, "vibrational_entropy_J_per_K_mol_atoms": {"50 K": 11.0, "100 K": 23.7, "200 K": 39.5, "298 K": 49.1, "600 K": 66.4, "1000 K": 79.1}, "isochoric_heat_capacity_J_per_K_mol_atoms": {"50 K": 15.0, "100 K": 21.1, "200 K": 23.8, "298 K": 24.4, "600 K": 24.8, "1000 K": 24.9}, "isochoric_specific_heat_at_298_K_J_per_g_K": 0.194, "mean_on_site_force_constant_N_per_m": {"Ba": 53, "Au": 32, "P": 51}, "rms_displacement_along_one_axis_at_298_K_Å": {"Ba": 0.117, "Au": 0.14, "P": 0.111}, "rms_displacement_along_one_axis_at_0_K_Å": {"Ba": 0.043, "Au": 0.044, "P": 0.059}}, "ground_state": {"method": "r²SCAN+rVV10", "program": "dft", "energy_above_hull_meV_per_atom": 33, "magnetic_order": "none"}, "notes_on_the_results": {"notes": ["The zone's boundary is listed only where a wave doubles the cell. The softest mode there has 78% of its kinetic energy on Au and 22% on Ba, and moves the atoms mostly across the wavevector. Au moves furthest.", "The remaining notes are on the crystal's structure and ground state.", "An estimate puts this formula's other structure higher. It rests on a stored DFT result in the DFT code's r²SCAN, shifted by a fit to the scale of the DFT code's r²SCAN+rVV10. Only the shift depends on a structure that a learned potential relaxed.", "At its size, the gap in r²SCAN+rVV10 is typically 20 to 40% too narrow, by our tests, and can be under half the real one."]}, "run_times": {"this_property": ["r²SCAN+rVV10 single point, 3 runs (4 atoms, 256 k-points): 9 to 17 s each on 4 vCPUs (AMD EPYC), summing to 43 s.", "r²SCAN+rVV10 single point, 15 runs: from 10 s (8 atoms, 128 k-points) to 20 s (16 atoms, 64 k-points) on 16 vCPUs, summing to 3.9 min.", "r²SCAN DFPT permittivity and Born charges with their ground state (4 atoms, 6×6×6 k-mesh, 8×8×8 k-mesh for the density and further k-points of its own for the field's response): 49 s on 4 vCPUs (AMD EPYC).", "phonopy, phonon spectrum and thermal properties from given force constants (4 atoms): 2 s on 4 vCPUs (AMD EPYC).", "phonopy, phonon density of states from given force constants (4 atoms): 2 s on 4 vCPUs (AMD EPYC).", "phonopy, phonon dispersion from given force constants (4 atoms): 1 s on 4 vCPUs (AMD EPYC).", "Together these used 69 vCPU-minutes."]}}